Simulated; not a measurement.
{"formula": "CsNpVI6", "space_group": "P312", "property": "relaxed structure and formation energy", "method": {"name": "r²SCAN+U (U = 1 eV on Np and 1 eV on V)", "program": "dft", "known_error": "On 18 oxides and halides of Np and Pu in our tests, each left out of the fit of its elements' energies, it missed measured formation enthalpies by 0.04 eV per atom on average, but, partly against estimated enthalpies, it put some halides 0.05 to 0.27 too low."}, "notes": ["A learned potential took the relaxation's first steps, and DFT finished it. No distortion of lower symmetry was looked for, except any that an order of spins or orbitals brings, so the crystal may be unstable against one.", "The values with spin–orbit coupling rest on a further run, with no atom moved and the spins started along c. All the others leave it out.", "The hull is built from a list of measured and predicted phases of these elements, in the same method. Most of those were relaxed by a learned potential and then loosely by DFT, which in a few left the potential's cell as it was.", "The energies of the metals with a U, and of O₂, F₂ and Cl₂, each have a shift that is fitted to measured formation enthalpies.", "In our tests on halides, partly against estimated enthalpies, the method favoured trivalent Np too much, by up to 0.25 eV per atom, which bears on the energy above the hull.", "The formation energy is relative to bcc Cs, Np's fitted energy, V's fitted energy and solid I₂.", "Our list of phases has no other structure of this formula, so none was compared.", "The moments on neptunium are the spins alone, without the orbital moment, which opposes the spin and is usually as large or larger. The real moments on neptunium, and their order, may be quite different, or they may vanish.", "Neptunium has no stable isotope, so this crystal is radioactive.", "The formation energy isn't corrected for spin–orbit coupling.", "In our tests on five chlorides and bromides, the gap in r²SCAN with a U was up to 1.5 eV too narrow.", "r²SCAN+U can choose the wrong magnetic order, or give one to a crystal that really has none."], "caution": "Some of these results are doubtful; see the notes after them.", "structure": {"cell": {"a": 7.698, "c": 8.867}, "sites": [["Cs", "1a", 0, 0, 0], ["Np", "1d", "1/3", "2/3", 0.5], ["V", "1f", "2/3", "1/3", 0.5], ["I", "6l", 0.3713, 0.0226, 0.6957]], "relaxed_in": "r²SCAN+U (U = 1 eV on Np and 1 eV on V)", "before_relaxation": {"source": "a calculated one from the Alexandria database", "space_group": "P312", "cell": {"a": 7.616, "c": 8.967}, "sites": [["Cs", "1a", 0, 0, 0], ["Np", "1d", "1/3", "2/3", 0.5], ["V", "1f", "2/3", "1/3", 0.5], ["I", "6l", 0.3727, 0.025, 0.6926]]}}, "values": {"formation_energy_eV_per_atom": -1.281, "energy_above_hull_meV_per_atom": 39, "band_gap_eV": 2.59, "gap_is_direct": true, "least_direct_gap_eV": 2.59, "density_g_per_cm3": 4.31, "volume_Å3_per_atom": 50.56, "magnetic_order": "ferromagnetic", "kind_of_order_is_decided_in_this_method": false, "net_moment_μB_per_formula_unit": 7.0, "band_gap_with_spin_orbit_eV": 2.63, "dimensions_of_bonding": 3, "is_polar": false, "nearest_neighbours_Å": {"V–I": 2.91, "Np–I": 3.13, "Cs–I": 3.87}, "neighbours": {"Cs": "6 I at 3.87 Å [CsI₆ octahedron, angles 77 to 106°]", "Np": "6 I at 3.13 Å [NpI₆ octahedron, angles 81 to 95°]", "V": "6 I at 2.91 Å [VI₆ octahedron, angles 88 to 95°]", "I": "1 V at 2.91 Å, 1 Np at 3.13 Å and 1 Cs at 3.87 Å"}, "lowest_mixture_of_other_formulas": [{"formula": "Cs2NpI5", "space_group": "Pnma", "share_of_atoms": 0.444, "formation_energy_eV_per_atom": -1.659, "structure_is_by_analogy": true}, {"formula": "VI2", "space_group": "P-3m1", "share_of_atoms": 0.333, "formation_energy_eV_per_atom": -0.778, "structure_is_from": "the Materials Project"}, {"formula": "NpI3", "space_group": "Cmcm", "share_of_atoms": 0.222, "formation_energy_eV_per_atom": -1.453, "structure_is_from": "the Materials Project"}], "energy_above_that_mixture_meV_per_atom": 39}, "notes_on_the_results": {"notes": ["Through its 6 I, Np shares edges with 3 V. Through its 6 I, V shares edges with 3 Np. That count leaves out Cs.", "The magnetic order is undecided, since the lowest states are too close to rank with confidence.", "Occupations of the f and d shells' natural orbitals, out of 1 for each spin, with U = 1 eV on Np and 1 eV on V: Np, majority 1.00 × 4, 0.04 × 2, 0.01 and minority 0.03 × 3, 0.01 × 3, 0.00; V, majority 0.99 × 3, 0.18 × 2 and minority 0.13 × 2, 0.03 × 3. These 5f orbitals are found without spin–orbit coupling, which would mix them, so the real states are combinations of them.", "The electrons with a U may settle in several states, and this is the lowest that a search found in this cell.", "The band gap is direct, at M. Both edges of the gap belong to the majority spin. The valence bands are as high at a point near k = (0.64, −0.29, 0.11), to within 0.01 eV. Here k is in the reciprocal axes of the conventional cell."]}, "run_times": {"relaxation_and_ground_state": ["The learned potential PET-OMat, first guess at the structure, which DFT may not use (9 atoms): 8 s on 4 vCPUs (Intel Xeon).", "r²SCAN+U single point, 12 runs (spin-polarised): from 16 s (9 atoms, 3×3×3 k-mesh, light settings) to 47 s (18 atoms, 12 k-points, light settings) on 4 vCPUs (AMD EPYC), summing to 6.4 min.", "r²SCAN+U search for the lowest filling of the orbitals, 2 runs (9 atoms, 2×2×2 k-mesh, spin-polarised, light settings): 9 to 80 s each on 4 vCPUs (AMD EPYC).", "r²SCAN+U relaxation (9 atoms, 3×3×3 k-mesh, spin-polarised, 8 steps): 2.4 min on 4 vCPUs (AMD EPYC).", "r²SCAN+U relaxation, 3 runs (spin-polarised, 2 steps): from 45 s (9 atoms, 5×5×5 k-mesh) to 2.1 min (18 atoms, 75 k-points) on 16 vCPUs (AMD EPYC), summing to 3.7 min.", "r²SCAN+U single point with band energies, 2 runs (9 atoms, 150 k-points, spin-polarised): 41 s (bands at 39 k-points) and 46 s (bands at 54 k-points) on 16 vCPUs (AMD EPYC).", "r²SCAN+U single point with band energies (9 atoms, 3×3×3 k-mesh, bands at 12 k-points, spin-polarised): 45 s on 4 vCPUs (AMD EPYC).", "r²SCAN+U+SOC single point with band energies (9 atoms, 3×3×3 k-mesh, bands at 12 k-points): 81 s on 16 vCPUs (AMD EPYC).", "Together these used 2.5 vCPU-hours."]}}